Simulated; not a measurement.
{"formula": "NaCd2InO4", "space_group": "I-42m", "property": "relaxed structure and formation energy", "method": {"name": "r²SCAN", "program": "dft", "known_error": "On oxides and halides in our tests, it missed measured formation enthalpies by 0.07 eV per atom and volumes by 1% on average. Its competing phases and elements may have used any of our builds. Put on one zero, their energies agreed within 0.13 meV per atom in nine of ten, but about one magnetic run in fifty ended in another state."}, "notes": ["The hull is built from a list of measured and predicted phases of these elements, in the same method. Most of those were relaxed by a learned potential and then loosely by DFT, which in a few left the potential's cell as it was.", "The formation energy is relative to bcc Na, hcp Cd, tetragonal In and O₂ molecules.", "Our list of phases has no other structure of this formula, so none was compared.", "The gap of an oxide of Zn, Cd, In or tetravalent Sn in r²SCAN is often half the real one."], "structure": {"cell": {"a": 5.146, "c": 9.674}, "sites": [["Na", "2a", 0, 0, 0], ["Cd", "4d", 0, 0.5, 0.25], ["In", "2b", 0, 0, 0.5], ["O", "8i", 0.2313, 0.2313, 0.3765]], "relaxed_in": "r²SCAN", "before_relaxation": {"source": "a calculated one from the Alexandria database", "space_group": "I-42m", "cell": {"a": 5.26, "c": 9.669}, "sites": [["Na", "2a", 0, 0, 0], ["Cd", "4d", 0, 0.5, 0.25], ["In", "2b", 0, 0, 0.5], ["O", "8i", 0.2309, 0.2309, 0.3767]]}}, "values": {"formation_energy_eV_per_atom": -1.433, "energy_above_hull_meV_per_atom": 135, "cohesive_energy_eV_per_atom": 3.56, "band_gap_eV": 1.02, "gap_is_direct": true, "least_direct_gap_eV": 1.02, "density_g_per_cm3": 5.53, "volume_Å3_per_atom": 16.01, "magnetic_order": "none", "dimensions_of_bonding": 3, "is_polar": false, "nearest_neighbours_Å": {"In–O": 2.06, "Cd–O": 2.2, "Na–O": 2.29}, "neighbours": {"Na": "4 O at 2.29 Å [NaO₄ tetrahedron, angles 106 to 117°]", "Cd": "4 O at 2.20 Å [CdO₄ tetrahedron]", "In": "4 O at 2.06 Å [InO₄ tetrahedron]", "O": "1 In at 2.06 Å, 2 Cd at 2.20 Å and 1 Na at 2.29 Å"}, "shortest_distances_of_other_pairs_Å": {"Na–Cd": 3.53, "Cd–In": 3.53, "Na–In": 3.64, "Cd–Cd": 3.64}, "lowest_mixture_of_other_formulas": [{"formula": "CdO", "space_group": "Fm-3m", "share_of_atoms": 0.5, "formation_energy_eV_per_atom": -1.257, "structure_is_from": "the Materials Project"}, {"formula": "NaInO2", "space_group": "R-3m", "share_of_atoms": 0.5, "formation_energy_eV_per_atom": -1.88, "structure_is_from": "the Materials Project"}], "energy_above_that_mixture_meV_per_atom": 135}, "notes_on_the_results": {"notes": ["DFT reaches this structure both by itself and after a learned potential has taken the relaxation's first steps. No distortion of lower symmetry was looked for, except any that an order of spins or orbitals brings, so the crystal may be unstable against one.", "Through its 4 O, Na shares corners with 8 Cd and 4 In. Through its 4 O, Cd shares corners with 4 Na, 4 Cd (Cd–O–Cd 112°) and 4 In. Through its 4 O, In shares corners with 4 Na and 8 Cd.", "No moments survive from a start with parallel spins.", "The band gap is direct, at Γ."]}, "run_times": {"relaxation_and_ground_state": ["The learned potential PET-MAD, first guess at the structure, which DFT may not use (8 atoms): 12 s on 4 vCPUs (Intel Xeon).", "r²SCAN single point, 4 runs (8 atoms): from 8 s (288 k-points) to 14 s (75 k-points, spin-polarised) on 4 vCPUs (Intel Xeon), summing to 43 s.", "r²SCAN relaxation, 3 runs (8 atoms): from 8 s (75 k-points, 5 steps) to 19 s (144 k-points, 9 steps) on 4 vCPUs (Intel Xeon), summing to 36 s.", "r²SCAN single point with band energies, 2 runs (8 atoms, 75 k-points): 5 s (bands at 3 k-points) and 10 s (bands at 61 k-points) on 4 vCPUs (Intel Xeon).", "Together these used 7.1 vCPU-minutes."]}}